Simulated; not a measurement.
{"formula": "Rb2CuAuS2", "space_group": "C2/m", "property": "relaxed structure and formation energy", "method": {"name": "r²SCAN+rVV10", "program": "dft"}, "notes": ["A learned potential took the relaxation's first steps, and DFT finished it. No distortion of lower symmetry was looked for, except any that an order of spins or orbitals brings, so the crystal may be unstable against one.", "The values with spin–orbit coupling rest on a further run, with no atom moved. All the others leave it out.", "The hull is built from a list of measured and predicted phases of these elements, in the same method. Most of those were relaxed by a learned potential and then loosely by DFT, which in a few left the potential's cell as it was.", "In our tests the cohesive energies of 22 transition metals missed by 0.4 eV per atom on average, and a compound carries its elements' errors in proportion.", "The formation energy is relative to bcc Rb, fcc Cu, fcc Au and orthorhombic S₈.", "Our list of phases has no other structure of this formula, so none was compared.", "r²SCAN+rVV10 puts Cu's and Ag's filled d levels too high, so such a compound's gap is typically 0.6 to 1.1 eV too narrow, and can close."], "values": {"formation_energy_eV_per_atom": -0.84, "energy_above_hull_meV_per_atom": 15, "cohesive_energy_eV_per_atom": 3.47, "band_gap_eV": 1.61, "gap_is_direct": false, "least_direct_gap_eV": 1.64, "density_g_per_cm3": 4.48, "volume_Å3_per_atom": 30.64, "magnetic_order": "none", "formation_energy_with_spin_orbit_eV_per_atom": -0.837, "band_gap_with_spin_orbit_eV": 1.53, "least_direct_gap_with_spin_orbit_eV": 1.56, "dimensions_of_bonding": 3, "is_polar": false, "nearest_neighbours_Å": {"Cu–S": 2.15, "Au–S": 2.34, "Rb–S": 3.29}, "neighbours": {"Rb": "5 S (1 at 3.29, 2 at 3.52 and 2 at 3.61 Å), 2 Au at 3.48 Å and 2 Cu at 3.56 Å", "Cu": "2 S at 2.15 Å (180° apart) and 2 Au at 2.59 Å", "Au": "2 S at 2.34 Å (180° apart) and 2 Cu at 2.59 Å", "S": "1 Cu at 2.15 Å, 1 Au at 2.34 Å (Cu–S–Au 70°) and 5 Rb (1 at 3.29, 2 at 3.52 and 2 at 3.61 Å)"}, "lowest_mixture_of_other_formulas": [{"formula": "Rb3Cu4S4", "space_group": "Pbam", "share_of_atoms": 0.407, "formation_energy_eV_per_atom": -0.8, "structure_is_by_analogy": true}, {"formula": "RbAuS", "space_group": "Cmcm", "share_of_atoms": 0.333, "formation_energy_eV_per_atom": -0.852, "structure_is_from": "the Materials Project"}, {"formula": "Rb3AuS2", "space_group": "R-3c", "share_of_atoms": 0.222, "formation_energy_eV_per_atom": -1.095, "structure_is_by_analogy": true}, {"formula": "CuAu", "space_group": "P4/mmm", "share_of_atoms": 0.037, "formation_energy_eV_per_atom": -0.055, "structure_is_from": "the Materials Project"}], "energy_above_that_mixture_meV_per_atom": 15}, "structure": {"cell": {"a": 14.646, "b": 4.841, "c": 5.187, "beta": 91.23}, "sites": [["Rb", "4i", 0.3496, 0, 0.2602], ["Cu", "2a", 0, 0, 0], ["Au", "2c", 0, 0, 0.5], ["S", "4i", 0.1251, 0, 0.226]], "relaxed_in": "r²SCAN+rVV10", "before_relaxation": {"source": "a calculated one from the Open Quantum Materials Database", "space_group": "C2/m", "cell": {"a": 14.721, "b": 5.004, "c": 5.284, "beta": 91.78}, "sites": [["Rb", "4i", 0.3496, 0, 0.2508], ["Cu", "2a", 0, 0, 0], ["Au", "2c", 0, 0, 0.5], ["S", "4i", 0.1249, 0, 0.2306]]}}, "notes_on_the_results": {"notes": ["No moments survive from a start with parallel spins.", "The band gap is indirect, from the zone-boundary point k = (1, 0, 0) to Γ. The least direct gap lies at Γ. Here k is in the reciprocal axes of the conventional cell."], "on_the_method": {"known_error": "On compounds with a large volume per atom in our tests, it missed measured formation enthalpies by 0.06 eV per atom and volumes by 1.7% on average. Its competing phases and elements may have used any of our builds. Put on one zero, their energies agreed within 0.13 meV per atom in nine of ten, but about one magnetic run in fifty ended in another state."}}, "run_times": {"relaxation_and_ground_state": ["The learned potential PET-MAD, first guess at the structure, which DFT may not use (6 atoms): 12 s on 4 vCPUs (AMD EPYC).", "r²SCAN+rVV10 single point, 3 runs (6 atoms): from 7 s (36 k-points) to 18 s (60 k-points, spin-polarised) on 4 vCPUs (Intel Xeon), summing to 42 s.", "r²SCAN+rVV10 relaxation (6 atoms, 60 k-points, 6 steps): 23 s on 4 vCPUs (Intel Xeon).", "r²SCAN+rVV10 single point with band energies, 2 runs (6 atoms, 60 k-points): 13 s (bands at 23 k-points) and 25 s (bands at 109 k-points) on 4 vCPUs (Intel Xeon).", "r²SCAN+rVV10+SOC single point with band energies (6 atoms, 36 k-points, bands at 10 k-points): 5 s on 16 vCPUs (AMD EPYC).", "Together these used 9.0 vCPU-minutes."]}}